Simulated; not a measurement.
{"formula": "MnNi3Pt12", "space_group": "P4/mmm", "property": "orbital make-up of the electronic states", "method": {"name": "r²SCAN, with Löwdin's projections of the states", "program": "our DFT code", "known_error": "In our tests on 61 crystals, our DFT code and VASP agreed within 0.05 eV on a centre and 1 point on a share nine times in ten, but another choice of orbitals often changes a share by 10 to 60% of itself, and typically moves a centre by 0.1 eV, or by 0.3 for an early metal's d and 0.7 for a metal's p."}, "notes": ["Our DFT code projects the states on free atoms' orbitals, made orthogonal by Löwdin's method, and our own script averages over energy, so counts and shares are approximate.", "A shell's centre is the mean energy of the middle 80% of its filled states, over all its element's atoms, and its marks are the means around their 10% and 90% points. Its count includes its share of the bonds, so a formally empty shell has one too.", "Energies are from the Fermi level, and states are counted down to −12 eV. A shell may have gaps between its marks, so its centre is a mean and needn't be a level. Weight in a distant band can pull a mark far out, and the centre too.", "Densities of states are of both spins, and are converged to about 5%, except beside narrow peaks and in dips. Those at the Fermi level are averaged over about 0.1 eV, so beside a steep edge they take in its tail.", "The rest of the states lies in shells that aren't named, such as most elements' outer s, or in no orbital, as between the atoms. Most metals' empty p shells aren't projected on, so their neighbours' counts and shares take in part of that weight.", "These states are calculated without spin–orbit coupling, which would split Pt 5d.", "The remaining notes are on the crystal's structure and ground state.", "r²SCAN can give a metal moments that are too large, or that the real one lacks, and can choose the wrong order."], "caution": "The crystal's structure or ground state is in some doubt; see the notes after the results.", "values": {"filled_shells": {"Mn 3d": {"electrons_per_atom": 5.4, "centre_eV": -3.07, "lower_mark_eV": -5.4, "upper_mark_eV": -1.1}, "Ni 3d": {"electrons_per_atom": 8.7, "centre_eV": -1.98, "lower_mark_eV": -4.2, "upper_mark_eV": -0.5}, "Pt 5d": {"electrons_per_atom": 9.0, "centre_eV": -3.61, "lower_mark_eV": -6.2, "upper_mark_eV": -0.9}}, "states_at_the_fermi_level_per_eV_per_atom": 1.21, "mean_states_per_eV_per_atom_in_ranges_from_the_fermi_level": {"−1.5 to 0 eV": 1.32, "−0.3 to 0 eV": 1.09, "0 to 0.3 eV": 1.2, "0 to 1.5 eV": 0.57}, "shares_at_the_fermi_level_percent": {"Pt 5d": 63, "Ni 3d": 30, "Mn 3d": 1, "the rest": 6}, "states_at_the_fermi_level_per_eV_per_atom_of_its_element": {"Mn 3d": 0.25, "Ni 3d": 1.91, "Pt 5d": 1.01}}, "structure": {"cell": {"a": 3.871, "c": 15.44}, "sites": [["Mn", "1a", 0, 0, 0], ["Ni", "1b", 0, 0, 0.5], ["Ni", "2g", 0, 0, 0.253], ["Pt", "1c", 0.5, 0.5, 0], ["Pt", "1d", 0.5, 0.5, 0.5], ["Pt", "2h", 0.5, 0.5, 0.2519], ["Pt", "4i", 0, 0.5, 0.1281], ["Pt", "4i", 0, 0.5, 0.376]], "relaxed_in": "r²SCAN", "starting_structure": "a calculated one from the Alexandria database"}, "ground_state": {"method": "r²SCAN", "program": "our DFT code", "energy_above_hull_meV_per_atom": 18, "magnetic_order": "antiferromagnetic", "kind_of_order_is_decided_in_this_method": false}, "notes_on_the_results": {"notes": ["Within 1.5 eV of the Fermi level the density of states, per eV and atom and averaged over about 0.1 eV, is highest (1.54) at −1.15 eV. Within 1.5 eV of the Fermi level it is lowest (0.15) at the upper end of that range.", "The remaining notes are on the crystal's structure and ground state.", "The magnetic order is undecided, since the lowest states are too close to rank with confidence."]}, "run_times": {"this_property": ["Our DFT code, r²SCAN single point with density of states (32 atoms, 147 k-points, 720-point k-mesh for the density of states, spin-polarised): 96 s on 16 vCPUs (AMD EPYC)."]}}